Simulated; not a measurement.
{"film": "amorphous InGaZnO₄ of low density (5.53 g/cm³)", "defect": "one added H", "method": "Plane-wave PAW DFT in VASP 6.6.1, with the potentials In_d, Ga_d_GW, Zn, O and H, at 450 eV, in a periodic amorphous cell of about 72 metal atoms, made self-consistent at the one k-point (¼, ¼, ¼). Each run begins with a rough one in PBEsol, which in a charged cell gives a BRMIX warning, as it starts from neutral atoms. Every run is a single point at a structure that r²SCAN relaxed in our DFT code, in a cell that a learned potential had quenched. A defect's structure is a minimum from a search about one site. It needn't be the lowest there, nor its charge the stable one. The cell has one defect for about 100 O, and a uniform background cancels any charge. Its O are matched to the perfect film's by the least movement, which also names any vacant site, and a distance from the defect is from the nearest of that site and its H. The O K edge is the absorption of X-rays by one O's 1s electron, in the dipole approximation, as the mean of three polarisations. The cell is made self-consistent, without spin, with a whole 1s electron or half of one taken from that O and from the cell, in the meta-GGA r²SCAN or LAK. With that density held, the empty levels are found at four special k-points. A line's energy is its level, plus the cost in total energy of the whole hole in the same functional, plus one constant for each method, which puts crystalline ZnO's highest peak at 537.6 eV, the median of seven published spectra, which span 1.1 eV. Lines are Gaussians, 1 eV wide at half height, and there are no vibrations or excitations of a second electron. Everything is for 528 to 548 eV. The edge is where the cross-section first reaches 0.25 Mb, the mean energy is weighted by it, and a peak is a maximum that stands out by 3% of the highest. An initial-state shift is the depth of r²SCAN's 1s level with no hole, less the mean in the perfect cell. For that, the levels of the half of the atoms that lie furthest from the defect are aligned with the perfect cell's. The O is the hydroxyl's, or at a vacancy the one within 4 Å whose level the vacancy changes most, up or down. It's compared with the O at the same site of the perfect film. A film's spectrum would be the mean over all its O. The initial-state shifts aren't corrected for the charged defect's periodic images or background. In, Ga and Zn count as bonded to O within 2.65, 2.35 and 2.5 Å, and to H within 2.45, 2.2 and 2.25, and H to O within 1.3.", "film's_making": "The film is modelled by 8 cubic, periodic and stoichiometric cells of 168 atoms, with no surface and no hydrogen of their own. A learned potential cooled each from a melt, at 10 K/ps from 1,900 to 700 K, in a swollen box that it then released, which left it less dense, with wider voids. r²SCAN relaxed the cells to zero pressure, though a cube keeps a shear stress of about 1 GPa, and aged them: it put a vacancy (neutral, and +2) or a proton at each O, or a hydride beside each metal atom, relaxed, undid that and relaxed again, and kept any form that was over 0.04 eV lower with no O–O or metal–metal bond. A wider search can still find lower ones. A sputtered or ALD film isn't made so, and its structure may differ.", "known_errors": "At three sites in r²SCAN with a whole hole, a 3×3×3 mesh in place of the four k-points changed the cross-section by 1% on average, and moved the edge and peaks by at most 0.1 eV, though a faint peak can come or go. No larger cell was tried, and no second code has repeated a spectrum.", "lab_check": "Six measured peaks of crystalline β-Ga₂O₃, In₂O₃ and Mg(OH)₂ were compared with our nearest ones. On the scale that we had fixed beforehand, from the highest peaks of ZnO and MgO, r²SCAN's with a whole hole were 1.0 eV off on average, or 30% of the peaks' spacing, which misses our bar of 15%. That matched different peaks of MgO, so after seeing the spectra we set the scale here on ZnO alone. On it the miss is 0.5 eV (15%) with a whole hole in either functional, which is no fresh test. Half a hole does as well on the oxides, but gives no separate first peak in the hydroxide. The heights weren't checked, and we found no measured spectrum of a film like these or of a defect.", "series": "O K edges: added H atoms in amorphous InGaZnO₄ of low density (5.53 g/cm³)", "cell": {"name": "cell 4, site 141", "atoms_with_no_defect": "In24 Ga24 Zn24 O96", "side_Å": 13.16, "film's_density_g/cm³": 5.53}, "charge": "+1", "hydrogen_is": "a hydroxyl", "atoms_within_4_Å_of_the_defect_or_described_below,_by_their_numbers_in_this_cell,_xyz_in_Å": "H 168: 0.00 0.00 0.00; O 142: -0.21 -0.92 -0.30; O 89: 0.17 1.61 -0.12; Zn 64: 0.70 1.26 -2.07; O 160: -0.70 -0.34 2.41; In 13: -0.64 -2.19 1.31; In 2: -1.80 -0.86 -1.74; In 11: -1.71 2.03 0.70; Ga 26: 1.68 2.18 0.82; O 143: 2.02 -0.22 -2.10; O 131: -2.83 0.75 -0.73; In 4: 1.69 -2.27 -1.27; O 106: 2.79 -1.49 0.35; O 146: -0.71 0.36 -3.18; O 141: 2.21 1.24 2.31; O 79: -0.04 -2.25 -2.58; Zn 55: 3.54 0.08 -0.69; In 7: 1.08 -0.14 3.46; O 74: 0.08 -3.63 -0.18; O 118: 3.05 1.98 -0.42; O 149: -2.79 -2.16 1.71; O 156: -3.24 1.17 1.89; Zn 51: -2.75 -0.41 2.78", "O": "atom 142", "is": "a hydroxyl's O", "neighbours_(and_how_many_O_each_metal_has)": "In at 2.09 Å (5 O), In at 2.14 Å (6 O), In at 2.52 Å (7 O); H at 0.996 Å", "from_the_defect_Å": 1.0, "in_the_perfect_film": "In at 2.03 Å (6 O), In at 2.04 Å (5 O), In at 2.19 Å (5 O)", "moved_from_there_Å": 0.45, "initial-state_shift_in_r²SCAN_eV": 0.56, "of_which_the_change_from_the_perfect_film_eV": 1.21, "absorption_in_the_perfect_film": {"cross-section_in_Mb_at_every_0.5_eV_from_528_eV": {"r²SCAN, whole hole": "0.00 0.00 0.00 0.01 0.04 0.11 0.25 0.47 0.66 0.69 0.65 0.61 0.60 0.59 0.58 0.59 0.61 0.71 0.73 0.65 0.61 0.62 0.67 0.76 0.71 0.60 0.59 0.54 0.50 0.44 0.34 0.29 0.28 0.27 0.29 0.31 0.29 0.28 0.31 0.35 0.36", "r²SCAN, half a hole": "0.00 0.00 0.01 0.03 0.08 0.18 0.33 0.52 0.64 0.69 0.71 0.70 0.68 0.65 0.64 0.63 0.71 0.82 0.82 0.73 0.69 0.72 0.87 0.89 0.76 0.78 0.78 0.71 0.65 0.54 0.44 0.38 0.33 0.34 0.36 0.33 0.31 0.32 0.35 0.37 0.38", "LAK, whole hole": "0.00 0.00 0.00 0.01 0.05 0.13 0.27 0.47 0.61 0.62 0.60 0.59 0.61 0.61 0.58 0.57 0.62 0.70 0.68 0.61 0.59 0.61 0.65 0.73 0.67 0.57 0.56 0.53 0.49 0.43 0.34 0.30 0.28 0.26 0.28 0.29 0.27 0.28 0.32 0.36 0.37"}, "peaks_in_eV_(and_Mb)": {"r²SCAN, whole hole": "532.3 (0.69), 536.8 (0.74), 539.6 (0.77), 545.4 (0.31)", "r²SCAN, half a hole": "532.9 (0.71), 536.7 (0.84), 539.3 (0.91), 540.8 (0.79), 545.0 (0.36)", "LAK, whole hole": "532.3 (0.63), 534.2 (0.62), 536.7 (0.71), 539.6 (0.73), 545.3 (0.29)"}, "edge_eV": {"r²SCAN, whole hole": 530.99, "r²SCAN, half a hole": 530.77, "LAK, whole hole": 530.94}, "mean_energy_eV": {"r²SCAN, whole hole": 538.32, "r²SCAN, half a hole": 538.42, "LAK, whole hole": 538.33}}, "absorption_with_the_defect": {"cross-section_in_Mb_at_every_0.5_eV_from_528_eV": {"r²SCAN, whole hole": "0.00 0.00 0.00 0.00 0.00 0.00 0.00 0.02 0.06 0.15 0.33 0.55 0.67 0.63 0.52 0.45 0.47 0.57 0.71 0.80 0.82 0.88 1.04 1.30 1.42 1.17 0.86 0.69 0.55 0.48 0.46 0.47 0.47 0.42 0.36 0.34 0.34 0.33 0.32 0.31 0.28", "r²SCAN, half a hole": "0.00 0.00 0.00 0.00 0.00 0.00 0.01 0.04 0.10 0.20 0.35 0.53 0.65 0.68 0.59 0.49 0.43 0.45 0.52 0.58 0.63 0.66 0.74 0.93 1.23 1.50 1.48 1.24 0.97 0.76 0.68 0.68 0.62 0.54 0.49 0.47 0.44 0.41 0.39 0.35 0.32", "LAK, whole hole": "0.00 0.00 0.00 0.00 0.00 0.00 0.00 0.02 0.05 0.14 0.30 0.50 0.63 0.61 0.53 0.47 0.50 0.61 0.74 0.79 0.81 0.86 0.98 1.20 1.34 1.14 0.85 0.69 0.57 0.48 0.46 0.46 0.47 0.42 0.37 0.35 0.34 0.33 0.32 0.30 0.27"}, "peaks_in_eV_(and_Mb)": {"r²SCAN, whole hole": "534.1 (0.67), 539.9 (1.42)", "r²SCAN, half a hole": "534.3 (0.69), 540.7 (1.53)", "LAK, whole hole": "534.1 (0.64), 539.9 (1.34)"}, "edge_eV": {"r²SCAN, whole hole": 532.81, "r²SCAN, half a hole": 532.7, "LAK, whole hole": 532.88}, "mean_energy_eV": {"r²SCAN, whole hole": 539.62, "r²SCAN, half a hole": 540.14, "LAK, whole hole": 539.65}}, "change_from_the_perfect_film_eV": {"edge": {"r²SCAN, whole hole": 1.82, "r²SCAN, half a hole": 1.93, "LAK, whole hole": 1.93}, "mean energy": {"r²SCAN, whole hole": 1.31, "r²SCAN, half a hole": 1.72, "LAK, whole hole": 1.33}}, "run_times": ["r²SCAN ground state, with core levels and field gradients, in VASP, 2 runs (168 to 169 atoms): 605 to 679 s each on 16 vCPUs (AMD EPYC).", "r²SCAN single point with a core hole, and its absorption at that density, in VASP, 2 runs (168 to 169 atoms): 1,904 to 2,014 s each on 16 vCPUs (Intel Xeon).", "r²SCAN single point with half a core hole, and its absorption at that density, in VASP, 2 runs (168 to 169 atoms): 2,485 to 2,758 s each on 16 vCPUs (AMD EPYC).", "LAK single point with a core hole, and its absorption at that density, in VASP, 2 runs (168 to 169 atoms): 2,098 to 3,582 s each on 16 vCPUs (AMD EPYC, Intel Xeon).", "LAK ground state, with core levels and field gradients, in VASP, 2 runs (168 to 169 atoms): 904 to 966 s each on 16 vCPUs (AMD EPYC)."]}